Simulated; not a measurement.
{"formula": "MnPt4Zn3", "space_group": "I4/mmm", "property": "Bader charges", "method": {"name": "r²SCAN, with Bader's analysis of the density", "program": "our DFT code", "known_error": "In our tests on over 100 crystals, our DFT code's and VASP's mean charges of an element differed by 0.01 e in the median, and by about 0.3 e at most, in perchlorates, where our DFT code's match a calculation with all the electrons."}, "notes": ["A Bader charge is not an oxidation state: in a salt it's usually smaller, and in an alloy it also counts how the atoms share the space.", "Our own script averages the atoms' charges, and gives any maximum of the density on a bond between two like atoms of a non-metal or metalloid to those atoms.", "Electrons between the atoms, as in an electride, count as an atom's unless the density has a maximum there.", "The values leave out spin–orbit coupling.", "The remaining notes are on the crystal's structure and ground state.", "r²SCAN can give a metal moments that are too large, or that the real one lacks, and can choose the wrong order."], "structure": {"cell": {"a": 4.045, "c": 14.011}, "sites": [["Mn", "2a", 0, 0, 0], ["Pt", "8g", 0, 0.5, 0.1268], ["Zn", "2b", 0, 0, 0.5], ["Zn", "4e", 0, 0, 0.2507]], "relaxed_in": "r²SCAN", "starting_structure": "a calculated one from the Alexandria database"}, "values": {"mean_charges_e": {"Mn": 1.04, "Pt": -0.74, "Zn": 0.64}, "mean_basin_volumes_Å3": {"Mn": 9.9, "Pt": 18.5, "Zn": 10.2}}, "ground_state": {"method": "r²SCAN", "program": "our DFT code", "energy_above_hull_meV_per_atom": 3, "magnetic_order": "antiferromagnetic"}, "run_times": {"this_property": ["Our DFT code, r²SCAN single point with Bader charges (16 atoms, 392 k-points, spin-polarised): 38 s on 16 vCPUs (AMD EPYC)."]}}